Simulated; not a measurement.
{"formula": "LaIrAs", "space_group": "I4_1md", "property": "Mössbauer parameters", "of": {"nucleus": "193Ir"}, "method": {"name": "r²SCAN", "program": "dft", "known_error": "These runs use's own PAW data, which differ from the ground state's."}, "notes": ["Spin–orbit coupling is left out, which can move the gradients at and beside Ir. In our tests it moved some heavy elements' by next to nothing, and Bi's in Bi₂Se₃ by over half.", "The line was fitted to shifts from −2.26 to +0.26 mm/s, so one outside that range may be further off."], "values": {"sites": {"Ir": {"isomer_shift_mm_per_s": 0.32, "quadrupole_splitting_mm_per_s": 5.99, "Vzz_1e21_V_per_m2": 38.5, "asymmetry": 0.24, "Vzz_axis": "at right angles to c"}}}, "structure": {"cell": {"a": 4.225, "c": 14.901}, "sites": [["La", "4a", 0, 0, 0], ["Ir", "4a", 0, 0, 0.4135], ["As", "4a", 0, 0, 0.5792]], "relaxed_in": "r²SCAN", "starting_structure": "a calculated one from the Materials Project"}, "ground_state": {"method": "r²SCAN", "program": "dft", "energy_above_hull_meV_per_atom": 56, "magnetic_order": "none"}, "notes_on_the_results": {"notes": ["The parameters are for atoms at rest. Velocities are for the γ ray of 73 keV. The splitting has the sign of eQVzz, for the ground level's tabulated quadrupole moment Q of +751 mb (Stone, IAEA, INDC(NDS)-0833, 2021).", "By Löwdin's projections in the DFT code, Ir's d orbitals hold 8.18 electrons, and dxy + dx²−y² − (dxz + dyz)/2 − dz² is −0.20, with z along the axis of Vzz. These counts move charge from anions to cations, so they compare only between sites with like neighbours, and to about 0.03 electron. A positive imbalance makes Vzz more positive, but uneven p orbitals, which aren't counted, often outweigh it.", "The isomer shift is against Ir metal, from the density at the nucleus by a straight line that is fitted to the measured shifts of 7 sites. So few sites make the known error itself unsure, and five of them are complex ions, which we calculated in salts of our own choice."]}, "run_times": {"this_property": ["r²SCAN single point with electric field gradients (6 atoms, 3,087 k-points): 2.0 min on 4 vCPUs (Intel Xeon).", "r²SCAN single point with electric field gradients on a coarser k-mesh as a check (6 atoms, 1,728 k-points): 41 s on 4 vCPUs (Intel Xeon).", "r²SCAN single point (6 atoms, 800 k-points): 27 s on 4 vCPUs (AMD EPYC).", "Together these used 13 vCPU-minutes."]}}